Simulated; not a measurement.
{"formula": "NiRhSn2", "space_group": "Pnnm", "property": "Bader charges", "method": {"name": "r²SCAN, with Bader's analysis of the density", "program": "our DFT code", "known_error": "In our tests on over 100 crystals, our DFT code's and VASP's mean charges of an element differed by 0.01 e in the median, and by about 0.3 e at most, in perchlorates, where our DFT code's match a calculation with all the electrons."}, "notes": ["A Bader charge is not an oxidation state: in a salt it's usually smaller, and in an alloy it also counts how the atoms share the space.", "Our own script averages the atoms' charges, and gives any maximum of the density on a bond between two like atoms of a non-metal or metalloid to those atoms.", "Electrons between the atoms, as in an electride, count as an atom's unless the density has a maximum there.", "The values leave out spin–orbit coupling."], "values": {"mean_charges_e": {"Ni": -0.33, "Rh": -0.8, "Sn": 0.57}, "mean_basin_volumes_Å3": {"Ni": 14.3, "Rh": 19.3, "Sn": 19.6}}, "structure": {"cell": {"a": 5.34, "b": 6.941, "c": 3.927}, "sites": [["Ni", "2a", 0, 0, 0], ["Rh", "2d", 0, 0.5, 0.5], ["Sn", "4g", 0.2556, 0.3313, 0]], "relaxed_in": "r²SCAN", "starting_structure": "a calculated one from the Alexandria database"}, "ground_state": {"method": "r²SCAN", "program": "our DFT code", "energy_above_hull_meV_per_atom": 20, "magnetic_order": "none"}, "run_times": {"this_property": ["Our DFT code, r²SCAN single point with Bader charges (8 atoms, 630 k-points): 36 s on 4 vCPUs (AMD EPYC)."]}}